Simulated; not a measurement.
{"material": "amorphous SiO₂/largely crystalline HfO₂ with an oxide layer of 50% Bi and 50% Sc, at 3.6×10¹⁴ cations/cm²", "family": "thinner and thicker dipole layers between amorphous silica and largely crystalline hafnia", "design": {"dopant": "Sc", "codopant": "Bi", "share": 50, "cations": 4}, "added_cations_1e14_per_cm2": {"Bi": 1.81, "Sc": 1.81}, "method": "Learned potentials made this structure. NEP89 quenched the two films, and PET-MAD relaxed them, and then, with every mass set to 25 u, melted the middle of the stack at 5000 K, held it at 3200 K for 4.5 ps, cooled it to 1400 K in 9 ps and then to 100 K, and relaxed it. r²SCAN at 500 eV (PAW, Γ point, dipole correction) then relaxed it for up to 12 steps, towards 0.12 eV/Å. Atoms tagged 0 stayed where the potentials put them, and those tagged 2 moved as one body. The undoped stacks' and crystalline oxides' values were calculated beforehand in the DFT code, with the same PAW files. A threshold shift is the vacuum step of a blank, which is the same stack with a layer of HfO₂, less this stack's. The blank's layer has as many cations as this one. What HSE06 adds to the blank is taken from a blank with eight. No cell was tested for whether bonds still join the silica to the hafnia.", "check_against_measurements": "At this dose the method failed its check. With La, Al and Y, mean shifts from the blank were 0.165 V off, where predicting no shift gives 0.166, though the three came out in the measured order. From the stack with no layer, which wasn't the check's zero, they were 0.05 V off. The measured values were interpolated or scaled from other doses, and the other elements and quantities are unchecked at this one. No measured shift was compared for Bi. Measured with Sc alone, in other stacks: −0.05 V for a whole film of its oxide, with fixed charge taken out (Adachi et al., ECS Transactions 11(4), 157, 2007).", "limits": "There is no silicon channel, gate metal or fixed charge, and the layer was put at the interface by hand. The potentials have no explicit long-range electrostatics. PET-MAD's energies favour large dipoles more than r²SCAN's do, so it probably exaggerates differences between layers. The slab's free faces can set its gap. The melt's height is fixed by an assumed volume for each oxide, which the added thickness mostly repeats.", "note": "This is one small glass. Its step scatters from glass to glass by 0.6 to 1.2 V, depending on the layer, so only the mean of many is a prediction. A state's shares are as the DFT code divides it among the atoms, and another division would give other shares.", "zero_of_the_shifts": "The blank only adds HfO₂ to HfO₂, which should shift nothing, yet its vacuum step lies 0.21 ± 0.05 V from that of the stack with no layer, for an unknown cause. So the zero of these shifts is unsure by about that much, and those from the blank were mostly more negative than the measured ones.", "threshold_shift_of_all_cells_V": {"mean": -0.332, "standard_error": 0.062, "cells": 126, "mean_from_the_stack_with_no_layer": -0.119}, "r2SCAN": {"vacuum_step_hafnia_less_silica_eV": -1.56, "slab_gap_eV": 3.724, "highest_filled_state_shares": {"O": 0.83, "Si": 0.01, "Hf": 0.04, "Sc": 0.02, "Bi": 0.11}, "lowest_empty_state_shares": {"O": 0.38, "Si": 0.0, "Hf": 0.07, "Sc": 0.06, "Bi": 0.49}, "threshold_shift_V": 0.217, "largest_force_left_eV_per_angstrom": 0.092, "dopants": {"Bi": {"effective_coordination_number": 4.12, "oxygen_bond_angstrom": 2.234, "share_of_its_oxygens_on_Si": 0.2, "share_of_its_oxygens_on_Hf": 0.8}, "Sc": {"effective_coordination_number": 4.99, "oxygen_bond_angstrom": 2.103, "share_of_its_oxygens_on_Si": 0.27, "share_of_its_oxygens_on_Hf": 0.73}}, "Si_O_Si_bridges": 44, "oxygens_on_one_Si": 8, "O_O_bonds": 0}, "structure_from_the_learned_potentials": {"cell_angstrom": [10.5, 10.5, 28.0], "elements": "O O O O O Si Si O Si Si Si O Si Si O O O Si O Si Si O O Si Si Si O O O O O Si O O O O O O O O Si O O O Si O O O O O O O O Si O O O Si Si O Si Si Si O Si O Si O O O O O Hf O O O Hf O Hf O O O O O O O Hf O O O Hf Hf O O O O Hf O O O O O O Hf Hf O Hf O Hf O O Hf O O Hf Hf O O Hf O Hf O Hf O Hf O Hf O O Hf O Hf O O Hf O O O O O O O Hf Hf Sc O O Sc Bi O O O O Bi", "tags": "1010110000001111001011010011000100110011101000010101110010110100101101102112222212121122122122212121111111122221112221122112111222121212212112111111111111", "positions_angstrom": [[9.574, 7.564, 10.141], [6.463, 9.793, 5.346], [7.711, 7.295, 11.927], [7.145, 3.904, 5.726], [7.306, 8.995, 14.597], [9.34, 0.887, 9.131], [5.062, 9.721, 6.184], [4.737, 3.018, 6.27], [2.286, 0.317, 6.263], [1.471, 7.931, 7.532], [6.609, 5.971, 8.619], [3.157, 4.156, 8.0], [4.231, 2.928, 14.078], [9.137, 6.454, 11.213], [1.298, 8.248, 9.128], [3.156, 3.697, 13.104], [5.326, 6.929, 8.244], [5.747, 4.28, 6.461], [2.815, 7.292, 13.078], [3.699, 2.698, 7.459], [0.237, 8.726, 10.279], [4.575, 3.322, 10.911], [3.79, 0.089, 5.627], [5.771, 9.074, 14.166], [8.681, 3.822, 6.294], [6.807, 9.943, 8.613], [10.035, 10.176, 9.952], [4.965, 7.809, 11.386], [4.597, 8.189, 6.074], [6.177, 4.528, 8.012], [0.676, 4.201, 8.638], [3.902, 2.052, 10.15], [8.748, 3.639, 7.914], [8.982, 10.395, 5.406], [9.91, 6.485, 12.635], [6.694, 6.155, 10.182], [1.889, 9.407, 6.975], [8.011, 6.479, 7.898], [9.653, 2.328, 9.864], [7.688, 0.726, 9.115], [2.141, 4.01, 9.305], [4.516, 2.015, 8.678], [5.603, 9.889, 12.764], [9.978, 0.842, 7.623], [9.97, 1.032, 6.007], [5.452, 10.163, 7.723], [8.366, 7.775, 5.584], [2.328, 2.486, 9.919], [2.732, 6.909, 7.28], [0.792, 8.713, 11.779], [0.962, 0.732, 5.399], [3.035, 0.03, 13.272], [4.133, 0.676, 10.94], [4.332, 7.059, 12.69], [9.45, 2.54, 5.647], [2.49, 1.681, 7.137], [4.64, 5.524, 12.302], [7.912, 9.303, 5.925], [6.467, 7.648, 10.844], [6.69, 8.921, 9.881], [9.066, 6.73, 6.638], [3.666, 4.394, 11.717], [4.341, 6.862, 6.935], [4.889, 5.607, 6.03], [4.397, 0.453, 12.532], [9.337, 5.275, 5.956], [9.668, 3.844, 9.252], [5.307, 7.503, 13.93], [0.046, 7.358, 6.968], [2.539, 4.927, 10.625], [9.215, 4.981, 10.395], [7.828, 9.237, 7.558], [9.576, 9.363, 21.114], [1.632, 6.174, 17.972], [3.866, 4.174, 17.046], [0.189, 0.614, 20.835], [6.907, 7.613, 22.205], [5.756, 2.363, 22.645], [4.316, 2.361, 21.125], [2.948, 9.355, 22.587], [9.423, 9.408, 18.929], [0.504, 5.864, 22.65], [7.682, 6.049, 15.288], [5.756, 5.867, 22.645], [6.452, 3.643, 17.429], [1.367, 2.402, 18.889], [6.908, 4.114, 22.21], [2.947, 5.858, 22.598], [1.633, 9.159, 18.416], [0.189, 4.112, 20.838], [9.573, 2.364, 21.117], [0.198, 9.338, 17.049], [2.911, 0.612, 20.64], [5.436, 4.111, 20.829], [2.948, 2.354, 22.604], [4.097, 9.465, 19.029], [9.575, 5.864, 21.113], [3.968, 2.329, 18.882], [0.504, 2.361, 22.654], [1.209, 3.931, 16.902], [6.255, 0.945, 17.492], [7.011, 6.07, 18.134], [0.485, 6.34, 14.975], [4.86, 2.437, 16.926], [0.075, 5.669, 16.731], [4.872, 9.796, 15.27], [0.952, 7.773, 13.6], [5.438, 7.61, 20.819], [4.319, 5.86, 21.124], [2.914, 7.599, 20.639], [8.195, 2.367, 22.582], [8.284, 7.57, 18.522], [9.238, 4.049, 16.89], [3.934, 5.816, 19.101], [1.656, 7.609, 22.224], [1.654, 4.108, 22.23], [8.164, 4.113, 20.626], [1.548, 8.999, 15.477], [5.202, 9.594, 17.27], [8.164, 0.618, 20.625], [6.905, 0.614, 22.208], [9.424, 5.79, 18.967], [2.535, 0.654, 18.623], [8.195, 9.364, 22.575], [2.618, 4.242, 18.48], [1.186, 0.738, 17.02], [0.019, 2.393, 17.378], [2.912, 4.101, 20.646], [0.505, 9.361, 22.652], [4.321, 9.36, 21.116], [9.214, 0.412, 16.657], [1.656, 0.609, 22.226], [4.394, 7.73, 17.079], [0.192, 7.614, 20.83], [8.009, 4.26, 18.472], [5.756, 9.363, 22.638], [8.196, 5.867, 22.577], [9.795, 8.871, 14.274], [8.166, 7.611, 20.623], [9.056, 2.319, 18.845], [9.657, 7.59, 17.016], [5.434, 0.613, 20.823], [2.336, 0.369, 15.097], [3.05, 7.542, 18.502], [8.369, 7.307, 14.065], [5.376, 3.606, 14.992], [0.559, 1.079, 14.529], [7.969, 0.4, 18.408], [9.107, 0.341, 14.393], [3.677, 0.534, 17.0], [6.985, 9.027, 18.049], [4.991, 1.825, 13.159], [3.394, 2.158, 15.238], [5.82, 5.592, 16.24]]}, "structure_after_r2SCAN": {"cell_angstrom": [10.5, 10.5, 28.0], "elements": "O O O O O Si Si O Si Si Si O Si Si O O O Si O Si Si O O Si Si Si O O O O O Si O O O O O O O O Si O O O Si O O O O O O O O Si O O O Si Si O Si Si Si O Si O Si O O O O O Hf O O O Hf O Hf O O O O O O O Hf O O O Hf Hf O O O O Hf O O O O O O Hf Hf O Hf O Hf O O Hf O O Hf Hf O O Hf O Hf O Hf O Hf O Hf O O Hf O Hf O O Hf O O O O O O O Hf Hf Sc O O Sc Bi O O O O Bi", "tags": "1010110000001111001011010011000100110011101000010101110010110100101101102112222212121122122122212121111111122221112221122112111222121212212112111111111111", "positions_angstrom": [[9.534, 7.557, 10.103], [6.463, 9.793, 5.346], [7.701, 7.294, 11.919], [7.145, 3.904, 5.726], [7.351, 8.82, 14.441], [9.335, 0.882, 9.123], [5.062, 9.721, 6.184], [4.737, 3.018, 6.27], [2.286, 0.317, 6.263], [1.471, 7.931, 7.532], [6.609, 5.971, 8.619], [3.157, 4.156, 8.0], [4.188, 2.795, 13.975], [9.078, 6.44, 11.161], [1.289, 8.241, 9.135], [3.135, 3.638, 13.046], [5.326, 6.929, 8.244], [5.747, 4.28, 6.461], [2.754, 7.101, 12.95], [3.699, 2.698, 7.459], [0.2, 8.706, 10.262], [4.578, 3.259, 10.898], [3.79, 0.089, 5.627], [5.812, 8.976, 14.056], [8.681, 3.822, 6.294], [6.807, 9.943, 8.613], [10.024, 10.163, 9.935], [4.921, 7.746, 11.319], [4.597, 8.189, 6.074], [6.177, 4.528, 8.012], [0.676, 4.201, 8.638], [3.886, 2.006, 10.134], [8.748, 3.639, 7.914], [8.982, 10.395, 5.406], [9.888, 6.43, 12.558], [6.714, 6.153, 10.178], [1.889, 9.407, 6.975], [8.011, 6.479, 7.898], [9.657, 2.317, 9.86], [7.685, 0.73, 9.11], [2.14, 3.994, 9.294], [4.516, 2.015, 8.678], [5.659, 9.802, 12.655], [9.978, 0.842, 7.623], [9.97, 1.032, 6.007], [5.452, 10.163, 7.723], [8.366, 7.775, 5.584], [2.319, 2.467, 9.907], [2.732, 6.909, 7.28], [0.706, 8.696, 11.791], [0.962, 0.732, 5.399], [3.064, -0.175, 13.163], [4.118, 0.589, 10.849], [4.3, 6.976, 12.613], [9.45, 2.54, 5.647], [2.49, 1.681, 7.137], [4.682, 5.45, 12.267], [7.912, 9.303, 5.925], [6.456, 7.648, 10.841], [6.685, 8.922, 9.88], [9.066, 6.73, 6.638], [3.677, 4.346, 11.681], [4.341, 6.862, 6.935], [4.889, 5.607, 6.03], [4.404, 0.318, 12.428], [9.337, 5.275, 5.956], [9.668, 3.832, 9.244], [5.208, 7.46, 13.871], [0.046, 7.358, 6.968], [2.558, 4.908, 10.603], [9.187, 4.966, 10.36], [7.828, 9.237, 7.558], [9.336, 9.157, 20.942], [1.435, 5.96, 17.809], [3.678, 3.967, 16.88], [-0.051, 0.407, 20.663], [6.667, 7.406, 22.033], [5.516, 2.157, 22.472], [4.077, 2.155, 20.953], [2.708, 9.148, 22.415], [9.229, 9.219, 18.743], [0.264, 5.657, 22.478], [7.533, 5.847, 15.171], [5.516, 5.66, 22.472], [6.244, 3.466, 17.34], [1.155, 2.172, 18.711], [6.668, 3.908, 22.038], [2.707, 5.652, 22.426], [1.42, 8.918, 18.118], [-0.051, 3.905, 20.666], [9.333, 2.157, 20.945], [0.008, 9.134, 16.697], [2.671, 0.405, 20.467], [5.196, 3.905, 20.657], [2.708, 2.147, 22.431], [3.854, 9.266, 18.87], [9.335, 5.657, 20.941], [3.744, 2.12, 18.72], [0.264, 2.154, 22.482], [1.01, 3.729, 16.729], [6.049, 0.765, 17.471], [6.839, 5.884, 17.967], [0.252, 6.254, 14.884], [4.705, 2.239, 16.817], [-0.133, 5.465, 16.621], [4.994, 9.762, 15.174], [0.952, 7.663, 13.537], [5.198, 7.403, 20.647], [4.079, 5.653, 20.952], [2.674, 7.393, 20.467], [7.955, 2.161, 22.41], [8.109, 7.397, 18.355], [9.039, 3.843, 16.733], [3.723, 5.614, 18.926], [1.416, 7.402, 22.052], [1.414, 3.902, 22.058], [7.924, 3.907, 20.453], [1.62, 8.823, 15.286], [5.026, 9.405, 17.151], [7.924, 0.411, 20.453], [6.665, 0.408, 22.036], [9.243, 5.596, 18.787], [2.31, 0.409, 18.435], [7.955, 9.158, 22.403], [2.423, 4.029, 18.302], [0.992, 0.534, 16.812], [-0.172, 2.186, 17.213], [2.672, 3.895, 20.474], [0.265, 9.155, 22.48], [4.081, 9.153, 20.944], [9.028, 0.288, 16.439], [1.416, 0.403, 22.054], [4.194, 7.573, 16.903], [-0.048, 7.408, 20.658], [7.822, 4.059, 18.317], [5.516, 9.157, 22.466], [7.956, 5.661, 22.405], [9.817, 8.784, 14.458], [7.926, 7.405, 20.451], [8.863, 2.118, 18.691], [9.444, 7.398, 16.837], [5.194, 0.407, 20.651], [2.246, 0.241, 14.932], [2.84, 7.345, 18.32], [8.456, 7.098, 14.118], [5.332, 3.43, 14.906], [0.476, 0.921, 14.326], [7.802, 0.212, 18.261], [9.011, 0.205, 14.208], [3.482, 0.327, 16.826], [6.81, 8.831, 17.865], [4.944, 1.706, 13.05], [3.318, 1.993, 15.081], [5.644, 5.418, 16.102]]}, "run_times": ["melt and quench of 2 cells with the learned potential PET-MAD, 64 runs (154 atoms): 2,175 to 4,203 s each on 4 vCPUs (AMD EPYC, Intel Xeon).", "r²SCAN relaxation, 128 runs (154 atoms): 75 to 1,168 s each on 16 vCPUs (AMD EPYC, Intel Xeon).", "HSE06 single point, 4 runs (154 atoms): 345 to 671 s each on 16 vCPUs (AMD EPYC, Intel Xeon)."]}